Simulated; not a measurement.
{"formula": "ZnSnF4", "space_group": "P-1", "property": "electric field gradients and quadrupole couplings", "method": {"name": "r²SCAN", "program": "dft", "known_error": "In our tests on 74 crystals, 83 quadrupole couplings of various elements lay typically 10% from the measured ones, and within 25% four times in five, though small ones can be far off."}, "notes": ["The gradients are for atoms at rest. Vzz is the tensor's principal value of largest size. A coupling is the size of eQVzz/h, for the isotope's tabulated quadrupole moment Q (Stone, IAEA, INDC(NDS)-0833, 2021). A site's number counts its element's sites in the structure's order.", "Spin–orbit coupling is left out, which can move the gradients at and beside Sn. In our tests it moved some heavy elements' by next to nothing, and Bi's in Bi₂Se₃ by over half.", "The remaining notes are on the crystal's structure and ground state.", "The gap of a halide in r²SCAN is typically 25 to 35% too narrow, by our tests."], "caution": "Some of these results are doubtful; see the notes after them.", "structure": {"cell": {"a": 5.021, "b": 5.444, "c": 6.663, "alpha": 72.8, "beta": 70.86, "gamma": 89.57}, "sites": [["Zn", "1a", 0, 0, 0], ["Zn", "1e", 0.5, 0.5, 0], ["Sn", "2i", 0.2309, 0.7327, 0.5659], ["F", "2i", 0.0203, 0.9731, 0.3089], ["F", "2i", 0.1816, 0.4533, 0.3058], ["F", "2i", 0.236, 0.3486, 0.88], ["F", "2i", 0.3481, 0.829, 0.8787]], "relaxed_in": "r²SCAN", "starting_structure": "a calculated one from the Alexandria database"}, "values": {"sites": {"Zn1": {"Vzz_1e21_V_per_m2": 2.77, "asymmetry": 0.53, "Vzz_axis": "at 70° to its shortest bond (to F)", "isotope": "67Zn", "quadrupole_coupling_size_MHz": 8.17, "highest_NQR_line_MHz": 2.34}, "Zn2": {"Vzz_1e21_V_per_m2": -3.27, "asymmetry": 0.86, "Vzz_axis": "at 19° to its shortest bond (to F)", "isotope": "67Zn", "quadrupole_coupling_size_MHz": 9.66, "highest_NQR_line_MHz": 2.61}, "Sn": {"Vzz_1e21_V_per_m2": -19.2, "asymmetry": 0.27}, "F1": {"Vzz_1e21_V_per_m2": -7.23, "asymmetry": 0.06}, "F2": {"Vzz_1e21_V_per_m2": 8.01, "asymmetry": 0.82}, "F3": {"Vzz_1e21_V_per_m2": -6.98, "asymmetry": 0.72}, "F4": {"Vzz_1e21_V_per_m2": 6.83, "asymmetry": 0.62}}}, "ground_state": {"method": "r²SCAN", "program": "dft", "energy_above_hull_meV_per_atom": 17, "magnetic_order": "none"}, "notes_on_the_results": {"notes": ["Where the asymmetry is near 1, Vzz's sign and axis say little."]}, "run_times": {"this_property": ["r²SCAN single point with electric field gradients (12 atoms, 270 k-points): 8 s on 16 vCPUs (AMD EPYC)."]}}